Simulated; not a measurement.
{"material": "Ag(111) on C-ended W₂C(110) (ζ-Fe₂N structure)", "family": "metal films on conducting carbides and nitrides", "design": {"metal": "Ag(111)", "substrate": "W2C(110):C"}, "interface": "Ag(111) on C-ended W₂C(110) (ζ-Fe₂N structure)", "metal_structure": "fcc", "model": "A clean film on a clean face, at 0 K. It is strained to a common cell with at least six of its atoms to a layer, and never to a smaller one or a multiple of that, even where the two lattices match, so it usually meets the face at many different sites. The work of adhesion is the work to part them, or twice the metal's surface energy if that is less. The contact angle follows from it by the Young–Dupré equation.", "method": "r²SCAN+rVV10 with PAW at 450 eV, in the DFT code. The learned potential PET-MAD searched for the face's reconstruction and the film's placing, and DFT relaxed the lowest that it found, with the ceramic's lower half held and the film's outer layers rigid. There is no dipole correction. Each material's crystal and surface energy, and an insulator's band edges, were calculated once beforehand, and aren't among this design's timed runs.", "check_against_measurements": {"summary": "The work of adhesion was compared with published wetting, mostly read at second hand (Samsonov 1980, Xiao 1996, Nicholas 1998, Frage 2002, and others). Nearly all is of liquid drops, whose works were divided by 0.78, the median ratio of the liquids' measured tensions to the calculated surface energies. Only six pairs on these crystals were scored, too few for a verdict. Changes between Ag, Cu, Co and Ni on TiN were 0.89 J/m² off, against 1.68 for predicting none. The one change of substrate was 2.7 J/m² off, against a single doubtful angle for Co on ZrN, so the least change is supported only for a change of metal. On TiN and TiC, Ag, Cu, Co and Sn came out 0.5 to 1.2 J/m² too high. Pairs that reacted in the laboratory or were disputed were left out, though some are allowed here, such as Co on TiC. The angle was not scored, and the height is unchecked. Those six are all on the rock salt structure. Two that were found later, Cu on Mo₂C and Ag on Ti₂SnC, were missed by 0.1 and 0.2 J/m². The second was calculated to wet fully, so its value is just twice silver's surface energy. The other structures are unchecked, as are films of Sb, Bi and compounds.", "properties": {"work of adhesion": {"bar": "missed, with an error in a change of 1.30 J/m² where at most 0.45 was allowed, on 4 independent changes where 8 were needed", "least_change_taken_as_resolved": "1.5 J/m²"}}}, "warnings": ["This face's ending names its highest atoms, or an ionic crystal's highest cation, which needn't make up its whole outer plane."], "work_of_adhesion_J_per_m2": 2.03, "work_to_part_J_per_m2": 2.03, "work_to_part_before_sides_relax_J_per_m2": 2.18, "work_to_part_by_PET_MAD_J_per_m2": 1.53, "given_back_as_sides_relax_J_per_m2": {"film": 0.04, "ceramic": 0.11}, "contact_angle_degrees": 50, "metal_surface_energy_J_per_m2": 1.24, "ceramic_surface_energy_mean_of_both_faces_J_per_m2": 3.34, "first_layer_above_highest_ceramic_atom_angstrom": 2.11, "first_layer_to_nearest_ceramic_atom": {"Ag–W": {"least_angstrom": 2.76, "mean_angstrom": 2.94, "film_atoms": 11, "film_atoms_near_the_least": 8, "near_means_within_angstrom": 0.35}, "Ag–C": {"least_angstrom": 2.26, "mean_angstrom": 2.77, "film_atoms": 11, "film_atoms_near_the_least": 4, "near_means_within_angstrom": 0.35}}, "in_the_top_angstrom_of_a_cell_of_the_bare_face": "4 C and 2 W", "area_angstrom2": 79.8, "film_principal_strains": [0.0312, -0.022], "angle_as_laid_between_film_shortest_in_plane_bond_and_face_shortest_repeat_degrees": 13.8, "k_mesh": [3, 3, 1], "crystals": ["W₂C is indexed in Pbcn, with a = 4.710 Å, b = 6.064 Å, c = 5.195 Å, as DFT relaxed it. It started from the Materials Project's entry mp-2034, which PET-MAD relaxed first."], "structure_relaxed_by_PET_MAD": {"cell_angstrom": [[7.679, 0.0, 0.0], [0.0, 10.39, 0.0], [0.0, 0.0, 30.522]], "elements": ["W", "W", "W", "W", "C", "C", "C", "C", "C", "C", "C", "C", "W", "W", "W", "W", "W", "W", "W", "W", "W", "W", "W", "W", "W", "W", "W", "W", "C", "C", "C", "C", "C", "C", "C", "C", "W", "W", "W", "W", "W", "W", "W", "W", "W", "W", "W", "W", "W", "W", "W", "W", "C", "C", "C", "C", "C", "C", "C", "C", "W", "W", "W", "W", "W", "W", "W", "W", "W", "W", "W", "W", "Ag", "Ag", "Ag", "Ag", "Ag", "Ag", "Ag", "Ag", "Ag", "Ag", "Ag", "Ag", "Ag", "Ag", "Ag", "Ag", "Ag", "Ag", "Ag", "Ag", "Ag", "Ag", "Ag", "Ag", "Ag", "Ag", "Ag", "Ag", "Ag", "Ag", "Ag", "Ag", "Ag", "Ag", "Ag", "Ag", "Ag", "Ag", "Ag", "Ag", "Ag", "Ag", "Ag", "Ag"], "positions_angstrom": [[2.944, 3.107, 15.517], [2.934, 8.304, 15.525], [6.783, 4.694, 15.516], [6.777, 9.883, 15.518], [1.05, 3.948, 15.7], [1.034, 9.135, 15.732], [4.886, 3.858, 15.746], [4.876, 9.047, 15.743], [3.655, 1.299, 14.869], [3.652, 6.492, 14.861], [7.496, 1.301, 14.868], [7.494, 6.511, 14.877], [1.738, 0.46, 14.683], [1.732, 5.671, 14.672], [5.579, 2.136, 14.697], [5.572, 7.328, 14.667], [4.379, 4.823, 13.864], [4.374, 10.016, 13.88], [0.534, 2.973, 13.867], [0.536, 8.172, 13.866], [3.209, 2.2, 12.903], [3.205, 7.396, 12.901], [7.044, 0.403, 12.903], [7.042, 5.597, 12.905], [2.014, 4.798, 12.036], [2.016, 9.996, 12.041], [5.856, 2.997, 12.04], [5.856, 8.195, 12.04], [3.95, 3.922, 11.975], [3.95, 9.12, 11.979], [0.111, 3.874, 11.978], [0.113, 9.071, 11.974], [6.623, 1.299, 11.039], [6.622, 6.495, 11.04], [2.784, 1.302, 11.039], [2.783, 6.496, 11.037], [4.699, 0.437, 11.036], [4.7, 5.632, 11.032], [0.859, 2.164, 11.027], [0.858, 7.359, 11.026], [7.377, 4.774, 10.085], [7.377, 9.969, 10.085], [3.537, 3.019, 10.085], [3.537, 8.214, 10.085], [6.082, 2.163, 9.182], [6.082, 7.358, 9.182], [2.242, 0.434, 9.183], [2.242, 5.629, 9.183], [4.942, 4.869, 8.243], [4.942, 10.064, 8.243], [1.103, 2.923, 8.242], [1.103, 8.118, 8.242], [6.859, 3.91, 8.284], [6.859, 9.105, 8.284], [3.019, 3.883, 8.284], [3.019, 9.078, 8.284], [3.2, 1.137, 5.502], [3.2, 6.332, 5.502], [7.039, 1.46, 5.5], [7.039, 6.655, 5.5], [0.01, 0.428, 7.279], [0.01, 5.623, 7.279], [3.85, 2.17, 7.279], [3.85, 7.365, 7.279], [2.428, 4.724, 6.526], [2.428, 9.919, 6.526], [6.268, 3.07, 6.526], [6.268, 8.265, 6.526], [1.415, 2.124, 5.757], [1.415, 7.319, 5.757], [5.256, 0.473, 5.756], [5.256, 5.668, 5.756], [7.191, 6.088, 17.981], [12.147, 5.088, 17.746], [9.286, 4.195, 17.91], [8.028, 8.882, 17.947], [5.168, 7.974, 17.794], [10.052, 6.949, 17.963], [8.684, 11.746, 17.737], [5.899, 10.838, 17.998], [10.776, 9.876, 17.978], [6.519, 13.567, 17.984], [11.412, 12.637, 18.068], [8.886, 5.801, 20.303], [6.091, 4.847, 20.298], [10.988, 3.966, 20.27], [9.61, 8.618, 20.318], [6.81, 7.724, 20.266], [11.742, 6.752, 20.22], [10.272, 11.454, 20.32], [7.539, 10.542, 20.279], [12.395, 9.576, 20.305], [8.208, 13.35, 20.277], [5.401, 12.409, 20.353], [10.55, 5.548, 22.669], [7.758, 4.603, 22.669], [4.966, 3.659, 22.669], [11.248, 8.382, 22.669], [8.456, 7.437, 22.669], [5.664, 6.492, 22.669], [11.946, 11.215, 22.669], [9.154, 10.271, 22.669], [6.362, 9.326, 22.669], [9.852, 13.104, 22.669], [7.06, 12.16, 22.669], [7.293, 6.177, 25.022], [12.179, 5.233, 25.022], [9.387, 4.288, 25.022], [7.991, 9.011, 25.022], [5.198, 8.067, 25.022], [10.085, 7.122, 25.022], [8.689, 11.845, 25.022], [5.896, 10.9, 25.022], [10.783, 9.956, 25.022], [6.595, 13.734, 25.022], [11.481, 12.79, 25.022]]}, "structure_relaxed_by_DFT": {"cell_angstrom": [[7.679, 0.0, 0.0], [0.0, 10.39, 0.0], [0.0, 0.0, 30.522]], "elements": ["W", "W", "W", "W", "C", "C", "C", "C", "C", "C", "C", "C", "W", "W", "W", "W", "W", "W", "W", "W", "W", "W", "W", "W", "W", "W", "W", "W", "C", "C", "C", "C", "C", "C", "C", "C", "W", "W", "W", "W", "W", "W", "W", "W", "W", "W", "W", "W", "W", "W", "W", "W", "C", "C", "C", "C", "C", "C", "C", "C", "W", "W", "W", "W", "W", "W", "W", "W", "W", "W", "W", "W", "Ag", "Ag", "Ag", "Ag", "Ag", "Ag", "Ag", "Ag", "Ag", "Ag", "Ag", "Ag", "Ag", "Ag", "Ag", "Ag", "Ag", "Ag", "Ag", "Ag", "Ag", "Ag", "Ag", "Ag", "Ag", "Ag", "Ag", "Ag", "Ag", "Ag", "Ag", "Ag", "Ag", "Ag", "Ag", "Ag", "Ag", "Ag", "Ag", "Ag", "Ag", "Ag", "Ag", "Ag"], "positions_angstrom": [[2.995, 3.103, 15.518], [2.995, 8.308, 15.521], [6.831, 4.691, 15.519], [6.832, 9.884, 15.512], [1.091, 3.938, 15.695], [1.088, 9.134, 15.743], [4.935, 3.852, 15.762], [4.93, 9.062, 15.747], [3.691, 1.294, 14.856], [3.688, 6.493, 14.849], [7.529, 1.309, 14.86], [7.527, 6.509, 14.871], [1.757, 0.442, 14.653], [1.753, 5.649, 14.643], [5.594, 2.158, 14.654], [5.59, 7.354, 14.627], [4.425, 4.823, 13.836], [4.419, 10.019, 13.838], [0.579, 2.966, 13.829], [0.58, 8.166, 13.837], [3.269, 2.185, 12.891], [3.26, 7.376, 12.887], [7.106, 0.418, 12.89], [7.108, 5.616, 12.892], [2.039, 4.788, 12.002], [2.04, 9.979, 12.003], [5.876, 3.009, 12.003], [5.88, 8.203, 12.004], [3.966, 3.923, 11.959], [3.968, 9.116, 11.958], [0.126, 3.873, 11.957], [0.128, 9.069, 11.958], [6.638, 1.299, 11.033], [6.64, 6.493, 11.033], [2.798, 1.301, 11.035], [2.8, 6.494, 11.03], [4.713, 0.438, 11.03], [4.714, 5.632, 11.029], [0.873, 2.161, 11.026], [0.874, 7.356, 11.029], [7.377, 4.774, 10.085], [7.377, 9.969, 10.085], [3.537, 3.019, 10.085], [3.537, 8.214, 10.085], [6.082, 2.163, 9.182], [6.082, 7.358, 9.182], [2.242, 0.434, 9.183], [2.242, 5.629, 9.183], [4.942, 4.869, 8.243], [4.942, 10.064, 8.243], [1.103, 2.923, 8.242], [1.103, 8.118, 8.242], [6.859, 3.91, 8.284], [6.859, 9.105, 8.284], [3.019, 3.883, 8.284], [3.019, 9.078, 8.284], [3.2, 1.137, 5.502], [3.2, 6.332, 5.502], [7.039, 1.46, 5.5], [7.039, 6.655, 5.5], [0.01, 0.428, 7.279], [0.01, 5.623, 7.279], [3.85, 2.17, 7.279], [3.85, 7.365, 7.279], [2.428, 4.724, 6.526], [2.428, 9.919, 6.526], [6.268, 3.07, 6.526], [6.268, 8.265, 6.526], [1.415, 2.124, 5.757], [1.415, 7.319, 5.757], [5.256, 0.473, 5.756], [5.256, 5.668, 5.756], [7.204, 6.084, 17.936], [12.136, 5.071, 17.711], [9.294, 4.183, 17.88], [8.017, 8.87, 17.916], [5.171, 7.953, 17.75], [10.054, 6.942, 17.9], [8.685, 11.723, 17.638], [5.892, 10.835, 17.949], [10.784, 9.865, 17.926], [6.54, 13.559, 17.922], [11.404, 12.619, 18.032], [8.887, 5.804, 20.236], [6.096, 4.84, 20.221], [10.987, 3.966, 20.205], [9.617, 8.613, 20.24], [6.803, 7.723, 20.211], [11.743, 6.749, 20.156], [10.261, 11.443, 20.247], [7.541, 10.542, 20.196], [12.395, 9.581, 20.238], [8.206, 13.345, 20.212], [5.402, 12.414, 20.276], [10.563, 5.54, 22.548], [7.771, 4.595, 22.548], [4.979, 3.651, 22.548], [11.261, 8.374, 22.548], [8.469, 7.429, 22.548], [5.677, 6.484, 22.548], [11.96, 11.207, 22.548], [9.167, 10.263, 22.548], [6.375, 9.318, 22.548], [9.865, 13.096, 22.548], [7.073, 12.152, 22.548], [7.306, 6.169, 24.9], [12.192, 5.225, 24.9], [9.4, 4.28, 24.9], [8.004, 9.003, 24.9], [5.212, 8.059, 24.9], [10.098, 7.114, 24.9], [8.702, 11.837, 24.9], [5.91, 10.892, 24.9], [10.796, 9.948, 24.9], [6.608, 13.726, 24.9], [11.494, 12.782, 24.9]]}, "run_times": ["search of a film's placings with PET-MAD (116 atoms): 65 s on 16 vCPUs (AMD EPYC).", "r²SCAN+rVV10 relaxation of a slab, 5 runs (44 to 116 atoms): 58 to 252 s each on 16 vCPUs (AMD EPYC)."]}